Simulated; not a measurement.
{"formula": "Pd5PbSb", "space_group": "P4/mmm", "property": "electric field gradients and quadrupole couplings", "method": {"name": "r²SCAN", "program": "our DFT code", "known_error": "In our tests on 74 crystals, 83 quadrupole couplings of various elements lay typically 10% from the measured ones, and within 25% four times in five, though small ones can be far off."}, "notes": ["The gradients are for atoms at rest. Vzz is the tensor's principal value of largest size. A coupling is the size of eQVzz/h, for the isotope's tabulated quadrupole moment Q (Stone, IAEA, INDC(NDS)-0833, 2021). A site's number counts its element's sites in the structure's order.", "Spin–orbit coupling is left out, which can move the gradients at and beside Pb and Sb. In our tests it moved some heavy elements' by next to nothing, and Bi's in Bi₂Se₃ by over half.", "We haven't compared a gradient at Pb with measurement, so the known error doesn't cover it."], "caution": "Some of these results are doubtful; see the notes after them.", "values": {"sites": {"Pd1": {"Vzz_1e21_V_per_m2": -5.3, "asymmetry": 0.0, "isotope": "105Pd", "quadrupole_coupling_size_MHz": 84.5, "highest_NQR_line_MHz": 25.4}, "Pd2": {"Vzz_1e21_V_per_m2": -3.17, "asymmetry": 0.93, "isotope": "105Pd", "quadrupole_coupling_size_MHz": 50.6, "highest_NQR_line_MHz": 13.5}, "Pb": {"Vzz_1e21_V_per_m2": -1.37, "asymmetry": 0.0}, "Sb": {"Vzz_1e21_V_per_m2": -2.22, "asymmetry": 0.0, "Vzz_axis": "along c", "isotope": "121Sb", "quadrupole_coupling_size_MHz": 29.1, "highest_NQR_line_MHz": 8.74}}}, "structure": {"cell": {"a": 4.084, "c": 7.495}, "sites": [["Pd", "1a", 0, 0, 0], ["Pd", "4i", 0, 0.5, 0.2752], ["Pb", "1c", 0.5, 0.5, 0], ["Sb", "1b", 0, 0, 0.5]], "relaxed_in": "r²SCAN", "starting_structure": "a calculated one from the Alexandria database"}, "ground_state": {"method": "r²SCAN", "program": "our DFT code", "energy_above_hull_meV_per_atom": 22, "magnetic_order": "none"}, "notes_on_the_results": {"notes": ["By Löwdin's projections, Sb's p orbital along the axis of Vzz holds 1.14 electrons, and the two across it 1.11 each on average. These counts move charge from anions to cations, so they compare only between sites with like neighbours, and to about 0.03 electron. In our tests an imbalance of under 0.2 electron followed the gradient poorly.", "The gradient at Pd1 and Pd2 is what is left of large parts that cancel. In our repeats of gradients over 0.3 × 10²¹ V/m² that passed our other checks, our DFT code's and VASP's sizes differed by over a quarter at 3 of 36 sites of Pd and 12 of 55 of Pt.", "At Pd1, Pd2 and Pb, a coarser mesh of k-points may change the gradient by up to a quarter, or by 0.04 × 10²¹ V/m² where it is small.", "Where the asymmetry is near 1, Vzz's sign and axis say little."]}, "run_times": {"this_property": ["Our DFT code, r²SCAN single point with electric field gradients (7 atoms, 3,150 k-points): 20 s on 16 vCPUs (Intel Xeon).", "Our DFT code, r²SCAN single point with electric field gradients (7 atoms, 1,452 k-points): 35 s on 4 vCPUs (Intel Xeon).", "Our DFT code, r²SCAN single point (7 atoms, 720 k-points): 28 s on 4 vCPUs (Intel Xeon).", "Together these used 9.5 vCPU-minutes."]}}